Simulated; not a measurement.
{"formula": "Ac3Cu2AmO8", "space_group": "P4mm", "property": "relaxed structure and formation energy", "method": {"name": "r²SCAN", "program": "dft", "known_error": "On compounds of Pa to Cm in our tests, with or without rVV10, it missed over 50 measured formation enthalpies by 0.07 to 0.08 eV per atom and 147 volumes by 2.2% on average."}, "notes": ["DFT took every step of the relaxation. No distortion of lower symmetry was looked for, except any that an order of spins or orbitals brings, so the crystal may be unstable against one.", "The values with spin–orbit coupling rest on a further run, with no atom moved and the spins started along c. All the others leave it out. With Pa to Cm we haven't tested the coupling's effect on the formation energy against measurement, and it can differ much between functionals and between programs.", "The hull is built from a list of measured and predicted phases of these elements, in the same method. Most of those were relaxed by a learned potential and then loosely by DFT, which in a few left the potential's cell as it was.", "In our tests the cohesive energies of 22 transition metals missed by 0.4 eV per atom on average, and a compound carries its elements' errors in proportion.", "In our tests the cohesive energies of Th to Cm missed by up to 1 eV per atom.", "The density takes Am's mass number as 243.", "The states at the Fermi level are averaged over about 0.1 eV.", "A label such as Cu1 counts that element's sites, in the structure's order.", "Our list of phases has no other structure of this formula, so none was compared.", "Nearly all the compounds of Am from which the hull is built are copies of like elements' compounds, so a missing competing phase is likelier than usual.", "r²SCAN binds monovalent Cu in oxides too weakly against divalent Cu and the metal, by about 0.1 eV for each Cu atom in our test against measurement. So it makes Cu₂O unstable against CuO and Cu, though the real one is stable.", "A partly filled 5f shell has several states in r²SCAN, and a calculation can end in one that is up to 0.1 eV per atom above the lowest, with another gap and another ranking of the magnetic orders. In our tests against measurement, r²SCAN bound trivalent americium too weakly, by about 0.8 eV for each Am atom, and tetravalent by 0.4. So it can make americium divalent where it really isn't.", "The moments on americium are the spins alone, without the orbital moment. In trivalent americium, the usual kind, the orbital moment cancels the spin, so americium may really have no moment.", "r²SCAN puts the filled 5f levels of americium too high and the empty ones too low, which can close a gap, and then makes its magnetic order unreliable.", "Without a U, r²SCAN can turn an insulating oxide or halide with moments into a metal.", "r²SCAN can give a metal moments that are too large, or that the real one lacks, and can choose the wrong order."], "caution": "Some of these results are doubtful; see the notes after them.", "structure": {"cell": {"a": 4.035, "c": 12.856}, "sites": [["Cu", "1a", 0, 0, 0], ["Cu", "1b", 0.5, 0.5, 0.476], ["Ac", "1a", 0, 0, 0.3306], ["Ac", "1a", 0, 0, 0.6269], ["Ac", "1b", 0.5, 0.5, 0.8404], ["Am", "1b", 0.5, 0.5, 0.1252], ["O", "2c", 0.5, 0, 0.2181], ["O", "2c", 0.5, 0, 0.475], ["O", "2c", 0.5, 0, 0.7351], ["O", "2c", 0.5, 0, 0.9985]], "relaxed_in": "r²SCAN", "before_relaxation": {"source": "a guess, made by putting other elements into another crystal's structure, with its cell estimated from like compounds, by learned potentials and a fit to DFT's volumes", "space_group": "P4mm", "cell": {"a": 4.04, "c": 12.785}, "sites": [["Cu", "1a", 0, 0, 0], ["Cu", "1b", 0.5, 0.5, 0.486], ["Ac", "1a", 0, 0, 0.3357], ["Ac", "1a", 0, 0, 0.6367], ["Ac", "1b", 0.5, 0.5, 0.8463], ["Am", "1b", 0.5, 0.5, 0.1384], ["O", "2c", 0.5, 0, 0.2308], ["O", "2c", 0.5, 0, 0.4852], ["O", "2c", 0.5, 0, 0.7413], ["O", "2c", 0.5, 0, 0.9972]]}}, "values": {"formation_energy_eV_per_atom": -2.744, "energy_above_hull_meV_per_atom": 44, "cohesive_energy_eV_per_atom": 5.84, "band_gap_eV": 0.0, "states_at_fermi_level_per_eV_per_atom": 0.3, "unenhanced_sommerfeld_coefficient_mJ_per_K2_per_mol_of_atoms": 0.71, "density_g_per_cm3": 9.35, "volume_Å3_per_atom": 14.95, "magnetic_order": "ferromagnetic", "kind_of_order_is_decided_in_this_method": false, "net_moment_μB_per_formula_unit": 5.26, "formation_energy_with_spin_orbit_eV_per_atom": -2.764, "band_gap_with_spin_orbit_eV": 0.0, "states_at_fermi_level_with_spin_orbit_per_eV_per_atom": 0.26, "dimensions_of_bonding": 3, "is_polar": true, "nearest_neighbours_Å": {"Cu–O": 2.02, "Am–O": 2.34, "Ac–O": 2.43}, "neighbours": {"Cu1 and Cu2": "4 O at 2.02 Å [CuO₄ square]", "Ac1": "8 O (4 at 2.48 and 4 at 2.74 Å) [AcO₈ cube]", "Ac2 and Ac3": "8 O (4 at 2.43 to 2.45 and 4 at 2.81 to 2.86 Å) [AcO₈ cube]", "Am": "8 O (4 at 2.34 and 4 at 2.59 Å) [AmO₈ cube]", "O1": "2 Am at 2.34 Å and 2 Ac at 2.48 Å", "O2": "2 Cu at 2.02 Å (179° apart) and 4 Ac (2 at 2.74 and 2 at 2.81 Å)", "O3": "4 Ac (2 at 2.43 and 2 at 2.45 Å)", "O4": "2 Cu at 2.02 Å (179° apart), 2 Am at 2.59 Å and 2 Ac at 2.86 Å"}, "shortest_distances_of_other_pairs_Å": {"Cu–Am": 3.28, "Cu–Ac": 3.41, "Ac–Am": 3.66, "Ac–Ac": 3.81}, "lowest_mixture_of_other_formulas": [{"formula": "Ac2CuO4", "space_group": "I4/mmm", "share_of_atoms": 0.5, "formation_energy_eV_per_atom": -2.829, "structure_is_from": "our own calculations"}, {"formula": "Ac2Am2O7", "space_group": "Fd-3m", "share_of_atoms": 0.393, "formation_energy_eV_per_atom": -3.356, "structure_is_by_analogy": true}, {"formula": "CuO", "space_group": "C2/c", "share_of_atoms": 0.071, "formation_energy_eV_per_atom": -0.771, "structure_is_from": "the Materials Project"}, {"formula": "Cu", "share_of_atoms": 0.036}], "energy_above_that_mixture_meV_per_atom": 44}, "notes_on_the_results": {"notes": ["Through its 4 O, Cu1 shares edges with 4 Ac and 4 Am, and corners with 4 Cu (Cu–O–Cu 179°). Through its 4 O, Cu2 shares edges with 8 Ac, and corners with 4 Cu (Cu–O–Cu 179°). Through its 8 O, Ac1 shares a face with 1 Ac, edges with 4 Cu, 4 Ac and 4 Am, and corners with 4 Ac. Through its 8 O, Ac2 shares a face with 1 Ac, edges with 4 Cu and 8 Ac, and corners with 4 Ac. Through its 8 O, Ac3 shares a face with 1 Am, edges with 4 Cu and 8 Ac, and corners with 4 Am. Through its 8 O, Am shares a face with 1 Ac, edges with 4 Cu, 4 Ac and 4 Am, and corners with 4 Ac.", "The formation energy is relative to fcc Cu, fcc Ac, distorted double hcp Am (antiferromagnetic in r²SCAN, unlike the real metal) and O₂ molecules.", "The relaxed crystal is itself among the listed phases, one built by analogy with a form of La₃NdCu₂O₈.", "Actinium and americium have no stable isotopes, so this crystal is radioactive.", "The magnetic order is undecided, since the lowest states are too close to rank with confidence."]}, "run_times": {"relaxation_and_ground_state": ["r²SCAN single point, 10 runs (14 atoms, spin-polarised): from 2.1 min to 3.8 min (both of those: 100 k-points, light settings) on 4 vCPUs (Intel Xeon), summing to 27 min.", "r²SCAN single point, 10 runs (spin-polarised): from 52 s (28 atoms, 64 k-points, light settings) to 13 min (28 atoms, 216 k-points) on 16 vCPUs (Intel Xeon), summing to 30 min.", "r²SCAN relaxation, 4 runs (spin-polarised): from 7.4 min (14 atoms, 243 k-points, 9 steps) to 28 min (28 atoms, 216 k-points, 5 steps) on 16 vCPUs (Intel Xeon), summing to 68 min.", "r²SCAN single point with band energies (14 atoms, 432 k-points, bands at 123 k-points, spin-polarised): 6.0 min on 16 vCPUs (Intel Xeon).", "r²SCAN single point with density of states (14 atoms, 147 k-points, 1,176-point k-mesh for the density of states, spin-polarised): 1.9 min on 16 vCPUs (Intel Xeon).", "r²SCAN+SOC single point with density of states (14 atoms, 147 k-points, 1,176-point k-mesh for the density of states): 6.2 min on 16 vCPUs (Intel Xeon).", "Together these used 32 vCPU-hours."]}}